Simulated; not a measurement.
{"formula": "Rb4Pu3ZrS8", "space_group": "R-3m", "property": "electric field gradients and quadrupole couplings", "method": {"name": "r²SCAN+rVV10", "program": "dft", "known_error": "In our tests on 74 crystals, none a known magnet or with a U, 83 quadrupole couplings lay typically 10% from the measured ones, but small ones can be far off, and in four salts with nearly degenerate d orbitals Fe's Mössbauer splittings were mostly 1.6 to 3 times too large."}, "notes": ["The gradients are for atoms at rest. Vzz is the tensor's principal value of largest size. A coupling is the size of eQVzz/h, for the isotope's tabulated quadrupole moment Q (Stone, IAEA, INDC(NDS)-0833, 2021). A site's number counts its element's sites in the structure's order.", "Spin–orbit coupling is left out, which can move the gradients at and beside Pu. In our tests it moved some heavy elements' by next to nothing, and Bi's in Bi₂Se₃ by over half.", "The gradients are those of the magnetic state, whose order, uneven filling of the orbitals or slight distortion can give a site a gradient or an asymmetry that the structure's symmetry forbids. Where it makes a site's atoms differ, the largest is given. An NQR line leaves out the hyperfine field of that order, which would split it.", "The remaining notes are on the crystal's structure and ground state.", "A partly filled 5f shell has several states in r²SCAN, and a calculation can end in one that is up to 0.1 eV per atom above the lowest, with another gap and another ranking of the magnetic orders. In our tests, r²SCAN's volumes for metals with moments on plutonium ran from 6% too small to 10% too large.", "The ground state's moments on plutonium are the spins alone, without the orbital moments that spin–orbit coupling brings. The real moments on plutonium, and their order, may be quite different, and in many such metals they vanish.", "DFT can miss strong correlation in the 5f bands of plutonium, so the real states at the Fermi level may be quite different.", "r²SCAN+rVV10 can give a metal moments that are too large, or that the real one lacks, and can choose the wrong order."], "caution": "Some of these results are doubtful; see the notes after them.", "structure": {"cell": {"a": 8.149, "c": 22.733}, "sites": [["Rb", "3a", 0, 0, 0], ["Rb", "9e", 0.5, 0, 0], ["Pu", "9d", 0.5, 0, 0.5], ["Zr", "3b", 0, 0, 0.5], ["S", "6c", 0, 0, 0.2335], ["S", "18h", 0.1561, 0.8439, 0.5637]], "relaxed_in": "r²SCAN+rVV10", "starting_structure": "a calculated one from the Alexandria database"}, "values": {"sites": {"Rb1": {"Vzz_1e21_V_per_m2": -5.0, "asymmetry": 0.0, "Vzz_axis": "along c", "isotope": "87Rb", "quadrupole_coupling_size_MHz": 16.1, "highest_NQR_line_MHz": 8.07}, "Rb2": {"Vzz_1e21_V_per_m2": -7.03, "asymmetry": 0.32, "Vzz_axis": "along c", "isotope": "87Rb", "quadrupole_coupling_size_MHz": 22.7, "highest_NQR_line_MHz": 11.5}, "Pu": {"Vzz_1e21_V_per_m2": null}, "Zr": {"Vzz_1e21_V_per_m2": -0.16, "asymmetry": 0.0, "isotope": "91Zr", "quadrupole_coupling_size_MHz": 0.69, "highest_NQR_line_MHz": 0.207}, "S1": {"Vzz_1e21_V_per_m2": 0.43, "asymmetry": 0.0, "isotope": "33S", "quadrupole_coupling_size_MHz": 0.73, "highest_NQR_line_MHz": 0.365}, "S2": {"Vzz_1e21_V_per_m2": 2.41, "asymmetry": 0.19, "isotope": "33S", "quadrupole_coupling_size_MHz": 4.04, "highest_NQR_line_MHz": 2.03}}}, "ground_state": {"method": "r²SCAN+rVV10", "program": "dft", "energy_above_hull_meV_per_atom": 17, "magnetic_order": "ferromagnetic", "kind_of_order_is_decided_in_this_method": false}, "notes_on_the_results": {"notes": ["In 10²¹ V/m², Vzz comes out as +19.7 (asymmetry 0.22) at Pu. That isn't given as a value, since the f shell may be partly filled, and this calculation can't be relied on for which of its orbitals are filled.", "At Zr, S1 and S2, a coarser mesh of k-points may change the gradient by up to a quarter, or by 0.04 × 10²¹ V/m² where it is small.", "The remaining notes are on the crystal's structure and ground state.", "The magnetic order is undecided, since the lowest states are too close to rank with confidence.", "Spin–orbit coupling takes the ground state's density of states at the Fermi level from 0.54 to 0.77 per eV per atom. So large a change may come from a sharp peak, and is then unreliable."]}, "run_times": {"this_property": ["r²SCAN+rVV10 single point with electric field gradients, 2 runs (16 atoms, spin-polarised): 84 s (6×6×6 k-mesh) and 2.7 min (448 k-points) on 16 vCPUs (Intel Xeon)."]}}